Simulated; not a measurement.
{"formula": "Bi7O5F11", "space_group": "C2", "property": "the gap and the moments in a hybrid functional", "method": {"name": "a hybrid functional, starting from the crystal as relaxed in r²SCAN", "program": "dft", "settings": {"hybrid": "r2SCANh"}, "run_in": "r²SCANh", "as_run": ["The DFT code calculated the crystal as relaxed in r²SCAN, with no atom moved, in r²SCANh, which has 10% exact exchange at every range, with the rest of exchange and correlation from r²SCAN."], "in_general": "Bands and any moments are made self-consistent in the hybrid from the ground state's magnetic order, with atoms held and without spin–orbit coupling. The less a crystal screens, the more exact exchange it needs. In our tests against 125 nonmagnetic solids' measured gaps, HSE06 was mostly nearer where PBE0 gave under 5 eV, which averaged 0.5 too wide. PBE0 was nearer above. Beyond 6.5 eV both fell short. The DFT code gives the levels and the moments, and our own scripts find the band edges among them.", "caveats": ["Spin–orbit coupling, which is left out, may narrow this gap. In our tests on 266 insulators with bismuth, pooled over methods from PBE and r²SCAN to hybrids and G₀W₀, it took 0.45 eV off the gap in the median, and up to 1.7."]}, "notes": ["The DFT code calculated the crystal as relaxed in r²SCAN, with no atom moved, in r²SCANh, which has 10% exact exchange at every range, with the rest of exchange and correlation from r²SCAN."], "structure": {"cell": {"a": 13.547, "b": 5.536, "c": 9.178, "beta": 95.73}, "sites": [["Bi", "2a", 0, 0, 0], ["Bi", "4c", 0.0693, 0.6078, 0.7119], ["Bi", "4c", 0.1251, 0.0232, 0.4206], ["Bi", "4c", 0.193, 0.5953, 0.1392], ["O", "2b", 0, 0.8096, 0.5], ["O", "4c", 0.0573, 0.8233, 0.2257], ["O", "4c", 0.107, 0.7295, 0.9499], ["F", "2b", 0, 0.3037, 0.5], ["F", "4c", 0.0578, 0.3321, 0.2169], ["F", "4c", 0.1418, 0.972, 0.6918], ["F", "4c", 0.179, 0.2434, 0.981], ["F", "4c", 0.1894, 0.6587, 0.4643], ["F", "4c", 0.2439, 0.9671, 0.2419]], "relaxed_in": "r²SCAN", "starting_structure": "a measured one from the Crystallography Open Database"}, "values": {"band_gap_by_r²SCANh_in_eV": 5.26}, "notes_on_the_results": {"notes": ["Band gap (r²SCANh): 5.26 eV, indirect, from a point near k = (0, 0.35, 0.5) to the zone-boundary point k = (1, 0, 0). The least direct gap is 5.27 eV, at the zone-boundary point k = (1, 0, 0). Spin–orbit coupling, which is left out, may narrow this gap. In our tests on 266 insulators with bismuth, pooled over methods from PBE and r²SCAN to hybrids and G₀W₀, it took 0.45 eV off the gap in the median, and up to 1.7. r²SCAN's own gap is 4.53 eV, and its least direct gap is 4.55 eV. Here k is in the reciprocal axes of the conventional cell."]}, "run_times": {"this_calculation": ["r²SCANh single point with band energies (23 atoms, 24 k-points, bands at 6 k-points): 45 s on 16 vCPUs (AMD EPYC)."]}}